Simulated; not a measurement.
{"material": "amorphous Al₅₀B₅₀ oxynitride with 23% N", "family": "silicate glasses and oxynitrides", "design": {"base": "Al", "second": "B", "second_percent": 50, "third": null, "third_percent": 0, "fourth": null, "fourth_percent": 0, "nitrogen": 23}, "nominal_atomic_percent": {"Al": 21.32, "B": 21.32, "N": 13.19, "O": 44.17}, "method": "One cell of this glass, which learned potentials quenched from the melt and DFT then relaxed. One cell's values scatter about the glass's. Springs kept the hot anions from pairing. So fast a quench leaves more disorder than a real glass has, and the composition may really crystallise or unmix. VASP then calculated the cells in r²SCAN+rVV10 at one k-point, without spin. A cell counts as relaxed if no force is over 0.15 eV/Å. A learned potential proposes how the ions follow a strain or a field, and directions in which it slides are pinned. That can leave one cell's modulus a fifth too high. The moduli are Voigt's averages, an upper bound. Neighbours are counted within 1.32 times the cation's usual distance to its three nearest anions, and their means are over the cations. The mean bond length averages each kind of bond's median. The formation energy is from the elements' crystals and molecules, whose runs had their own cutoff and k-meshes, with no correction. The electrons' responses are plain r²SCAN's. The spectrum is of independent electrons on a finer mesh, with the empty bands raised by HSE06's shift. Tauc's line is fitted where α is 30,000 to 200,000 per cm, and no gap is given where it ends well below the cells' lowest transitions. The index is at 633 nm, from ε∞ in a finite field, with that spectrum's dispersion.", "check_against_measurements": {"summary": "Against measurements on dense films and bulk glasses of oxides and oxynitrides, this method's mean error, and its root-mean-square error in a change, were: density 1% low and 5% (45 cases); Young's modulus 18% low and 21% (29 cases); index 1% high and 3% (34 cases); dielectric constant κ 3% low and 37% (76 cases); Tauc gap 13% low and 23% (31 cases, and 1 with no value). Over amorphous materials of all sorts, they were 1% high and 2% for 50 bond lengths, and 1% high and 13% for 53 coordination numbers. No formation energy or thermal conductivity was compared.", "properties": {"density": {"bar": "met", "least_change_taken_as_resolved": "12%"}, "Young's modulus": {"bar": "missed, with an error in a change of 21% (23% among films), against a bar of 11% and 64% for predicting no change", "least_change_taken_as_resolved": "26%"}, "refractive index": {"bar": "missed, with an error in a change of 4.1% among films, against a bar of 3.5% and 19% for predicting no change", "least_change_taken_as_resolved": "7%"}, "dielectric constant κ": {"bar": "missed, with an error in a change of 37% (45% among films), against a bar of 15% and 90% for predicting no change", "least_change_taken_as_resolved": "57%"}, "Tauc gap": {"bar": "missed, with an error in a change of 23%, against a bar of 9% and 39% for predicting no change", "least_change_taken_as_resolved": "26%"}, "mean bond length": {"bar": "missed, with an error in a change of 2.7% among films, against a bar of 2% and 22% for predicting no change", "least_change_taken_as_resolved": "4%"}, "mean coordination number": {"bar": "missed, with an error in a change of 13% (15% among films), against a bar of 10% and 69% for predicting no change", "least_change_taken_as_resolved": "17%"}}}, "atoms_in_the_cell": {"Al": 22, "B": 22, "N": 14, "O": 45}, "density_g_per_cm3": 2.624, "youngs_modulus_gpa": 119.262, "mean_coordination": 3.614, "mean_bond_length_angstrom": 1.645, "formation_energy_ev_per_atom": -2.4, "static_dielectric_constant": 6.549, "refractive_index": 1.699, "tauc_gap_ev": 5.446, "bulk_modulus_gpa": 97.893, "shear_modulus_gpa": 45.978, "electronic_dielectric_constant": 2.833, "hse06_gap_between_levels_at_gamma_ev": 4.738, "failures": [], "structure_from_the_learned_potential": {"cubic_cell_side_angstrom": 10.355, "positions_angstrom": {"Al": [[8.538, 6.866, 8.992], [2.292, 4.199, 6.168], [0.939, 6.621, 6.999], [3.793, 8.02, 3.779], [6.054, 8.604, 2.912], [5.099, 0.912, 9.323], [6.59, 3.595, 2.746], [7.499, 9.798, 5.278], [4.96, 3.977, 5.579], [2.541, 1.296, 7.545], [7.313, 6.249, 6.027], [0.439, 5.603, 10.01], [2.341, 8.24, 0.76], [4.517, 9.978, 5.442], [6.188, 8.513, 7.842], [3.338, 2.317, 3.386], [10.295, 9.66, 6.473], [6.762, 3.336, 8.157], [1.629, 3.083, 9.804], [0.916, 7.068, 2.945], [8.104, 0.628, 2.548], [4.088, 6.787, 6.569]], "B": [[5.654, 5.461, 9.625], [9.732, 4.43, 5.78], [7.786, 5.435, 0.612], [1.948, 9.887, 3.061], [9.295, 7.464, 0.76], [8.891, 2.578, 4.271], [9.083, 7.738, 4.719], [2.45, 8.906, 6.273], [1.359, 0.309, 10.071], [8.725, 9.708, 0.118], [9.008, 0.759, 8.474], [5.517, 1.609, 1.517], [5.448, 5.907, 4.189], [6.326, 1.742, 5.852], [1.682, 4.329, 1.999], [4.32, 7.373, 9.515], [0.108, 9.496, 1.704], [0.439, 2.129, 5.897], [5.274, 9.029, 0.16], [7.413, 1.421, 10.317], [4.088, 4.0, 8.42], [9.421, 3.313, 8.552]], "N": [[1.645, 1.307, 9.241], [8.718, 8.346, 10.147], [6.987, 1.539, 1.34], [5.252, 6.992, 3.335], [9.846, 3.057, 5.298], [1.217, 8.423, 6.733], [1.102, 9.655, 0.536], [5.444, 4.393, 8.783], [3.947, 8.525, 10.276], [9.124, 6.034, 0.479], [3.526, 8.205, 5.594], [5.474, 5.864, 5.733], [2.338, 8.386, 2.735], [8.444, 0.592, 9.793]], "O": [[9.205, 10.002, 7.771], [6.072, 9.259, 6.269], [8.586, 5.084, 6.057], [9.153, 1.442, 3.6], [0.59, 10.002, 2.904], [1.583, 2.603, 6.649], [2.902, 10.261, 6.429], [10.106, 7.936, 1.794], [10.225, 7.171, 4.337], [0.254, 3.879, 8.93], [9.081, 8.99, 5.376], [6.585, 1.942, 9.281], [5.147, 1.318, 5.323], [7.478, 1.064, 5.898], [3.08, 3.819, 9.27], [10.184, 6.431, 8.391], [7.449, 7.258, 7.588], [2.372, 3.204, 2.274], [2.701, 0.61, 3.429], [7.255, 4.555, 1.444], [0.415, 0.807, 5.829], [1.084, 4.232, 0.728], [6.086, 8.962, 1.201], [5.108, 2.361, 2.617], [4.64, 1.09, 0.639], [5.562, 4.557, 3.833], [2.601, 5.914, 6.896], [9.136, 10.038, 1.448], [7.785, 3.293, 3.94], [1.609, 6.81, 0.135], [9.363, 2.023, 8.058], [4.189, 1.401, 8.028], [6.96, 5.981, 9.926], [0.605, 5.047, 6.054], [4.706, 7.496, 8.132], [7.333, 9.702, 3.509], [1.496, 5.439, 2.767], [3.35, 3.518, 4.781], [5.875, 9.593, 9.258], [8.286, 4.04, 8.605], [3.876, 3.858, 7.063], [4.785, 9.52, 3.729], [4.602, 6.201, 10.119], [7.817, 7.236, 4.661], [6.306, 3.035, 6.439]]}}, "structure_relaxed_by_dft": {"cubic_cell_side_angstrom": 10.342, "positions_angstrom": {"Al": [[8.514, 6.855, 8.974], [2.295, 4.193, 6.16], [0.934, 6.608, 6.989], [3.793, 8.011, 3.751], [6.062, 8.579, 2.909], [5.096, 0.915, 9.305], [6.576, 3.581, 2.736], [7.495, 9.78, 5.29], [4.958, 3.965, 5.56], [2.531, 1.285, 7.532], [7.297, 6.236, 6.023], [0.444, 5.591, 9.983], [2.33, 8.232, 0.763], [4.508, 9.973, 5.409], [6.17, 8.512, 7.829], [3.343, 2.312, 3.382], [10.283, 9.647, 6.472], [6.761, 3.338, 8.153], [1.647, 3.088, 9.811], [0.917, 7.062, 2.955], [8.089, 0.616, 2.563], [4.083, 6.778, 6.56]], "B": [[5.639, 5.464, 9.618], [9.72, 4.423, 5.766], [7.778, 5.419, 0.606], [1.937, 9.883, 3.068], [9.285, 7.452, 0.759], [8.875, 2.561, 4.28], [9.065, 7.712, 4.714], [2.45, 8.888, 6.253], [1.358, 0.313, 10.073], [8.716, 9.698, 0.119], [8.99, 0.766, 8.462], [5.503, 1.584, 1.523], [5.443, 5.903, 4.164], [6.331, 1.743, 5.852], [1.709, 4.336, 2.002], [4.276, 7.369, 9.5], [0.095, 9.486, 1.72], [0.44, 2.125, 5.887], [5.26, 9.029, 0.17], [7.412, 1.418, 10.317], [4.088, 4.004, 8.401], [9.416, 3.325, 8.542]], "N": [[1.648, 1.31, 9.239], [8.716, 8.334, 10.126], [6.97, 1.515, 1.347], [5.241, 6.978, 3.308], [9.832, 3.05, 5.291], [1.223, 8.41, 6.729], [1.089, 9.654, 0.558], [5.438, 4.395, 8.771], [3.933, 8.531, 10.266], [9.114, 6.021, 0.474], [3.521, 8.19, 5.562], [5.464, 5.861, 5.711], [2.328, 8.385, 2.728], [8.446, 0.599, 9.788]], "O": [[9.182, 9.993, 7.755], [6.053, 9.249, 6.252], [8.579, 5.084, 6.045], [9.148, 1.425, 3.61], [0.576, 9.988, 2.927], [1.582, 2.601, 6.644], [2.919, 10.246, 6.421], [10.1, 7.918, 1.801], [10.211, 7.143, 4.339], [0.266, 3.882, 8.933], [9.065, 8.954, 5.392], [6.582, 1.945, 9.274], [5.151, 1.326, 5.307], [7.483, 1.062, 5.903], [3.071, 3.844, 9.251], [10.153, 6.415, 8.366], [7.424, 7.249, 7.573], [2.404, 3.204, 2.25], [2.693, 0.62, 3.442], [7.235, 4.531, 1.428], [0.422, 0.8, 5.822], [1.092, 4.244, 0.738], [6.087, 8.938, 1.198], [5.095, 2.349, 2.617], [4.626, 1.066, 0.636], [5.556, 4.549, 3.818], [2.596, 5.912, 6.889], [9.105, 10.015, 1.459], [7.759, 3.263, 3.937], [1.618, 6.813, 0.083], [9.35, 2.033, 8.051], [4.178, 1.432, 8.023], [6.946, 5.986, 9.914], [0.611, 5.035, 6.043], [4.692, 7.493, 8.117], [7.328, 9.681, 3.526], [1.527, 5.446, 2.774], [3.339, 3.52, 4.762], [5.872, 9.589, 9.237], [8.279, 4.055, 8.61], [3.878, 3.86, 7.041], [4.785, 9.511, 3.701], [4.589, 6.208, 10.11], [7.793, 7.214, 4.643], [6.306, 3.04, 6.438]]}}, "run_times": ["melt and quench on the learned potential PET-MAD-S 1.6 (with VASP's single points, to correct its pressure), 6 runs (101 to 103 atoms): 6,240 to 7,419 s each on 4 vCPUs (AMD EPYC).", "r²SCAN+rVV10 relaxation in VASP, 6 runs (101 to 103 atoms): 210 to 374 s each on 16 vCPUs (AMD EPYC, Intel Xeon).", "r²SCAN response to a field in VASP, 4 runs (101 to 103 atoms): 415 to 1,169 s each on 16 vCPUs (AMD EPYC, Intel Xeon).", "r²SCAN+rVV10 force constants in VASP, 4 runs (101 to 103 atoms): 338 to 558 s each on 16 vCPUs (AMD EPYC, Intel Xeon).", "r²SCAN+rVV10 elastic constants in VASP, 6 runs (101 to 103 atoms): 557 to 773 s each on 16 vCPUs (AMD EPYC, Intel Xeon).", "HSE06 levels in VASP, 4 runs (101 to 103 atoms): 90 to 123 s each on 16 vCPUs (AMD EPYC, Intel Xeon).", "r²SCAN optical spectrum in VASP, 4 runs (101 to 103 atoms): 359 to 457 s each on 16 vCPUs (AMD EPYC, Intel Xeon)."]}